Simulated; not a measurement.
{"formula": "Zr8MoSn2", "space_group": "Immm", "property": "Mössbauer parameters", "of": {"nucleus": "119Sn"}, "method": {"name": "r²SCAN", "program": "dft", "known_error": "In our tests its isomer shifts missed 27 measured ones by 0.12 mm/s on average, and its splittings were typically a quarter off, and too large for tin(II)."}, "notes": ["The parameters are for atoms at rest. Velocities are for the γ ray of 23.87 keV. The splitting has the sign of eQVzz, for the excited level's tabulated quadrupole moment Q of −132 mb (Stone, IAEA, INDC(NDS)-0833, 2021).", "The hyperfine field rests on the calculated magnetic order, leaves out its orbital and dipolar parts, and isn't given as a value. At Sb in Pd₂MnSb it was 15% too large (Phys. Rev. C 13, OSTI 7362589).", "The isomer shift is against CaSnO₃ or SnO₂, from the density at the nucleus by a straight line that is fitted to the measured shifts of 27 sites. How well it ranks similar crystals hasn't been tested.", "Spin–orbit coupling is left out, which can move the gradients at and beside Sn. In our tests it moved some heavy elements' by next to nothing, and Bi's in Bi₂Se₃ by over half.", "The gradients are those of the magnetic state, whose order, uneven filling of the orbitals or slight distortion can give a site a gradient or an asymmetry that the structure's symmetry forbids."], "caution": "The crystal's structure or ground state is in some doubt; see the notes after the results.", "structure": {"cell": {"a": 5.105, "b": 6.666, "c": 14.397}, "sites": [["Zr", "4g", 0, 0.2543, 0], ["Zr", "4i", 0, 0, 0.1754], ["Zr", "8l", 0, 0.2356, 0.364], ["Mo", "2b", 0, 0.5, 0.5], ["Sn", "4j", 0.5, 0, 0.3136]], "relaxed_in": "r²SCAN", "starting_structure": "a calculated one from the Alexandria database"}, "values": {"sites": {"Sn": {"isomer_shift_mm_per_s": 1.53, "quadrupole_splitting_mm_per_s": -0.4, "Vzz_1e21_V_per_m2": 4.46, "asymmetry": 0.66, "Vzz_axis": "along b (towards a neighbouring Zr)", "contact_hyperfine_field_T": null}}}, "ground_state": {"method": "r²SCAN", "program": "dft", "energy_above_hull_meV_per_atom": 83, "magnetic_order": "ferromagnetic", "kind_of_order_is_decided_in_this_method": false}, "notes_on_the_results": {"notes": ["At Sn the calculation gives a contact hyperfine field of +0.3 T, counted as positive along the crystal's net spin moment.", "By Löwdin's projections, Sn's valence shell holds 1.32 s and 3.20 p electrons, of which the p orbital along the axis of Vzz holds 1.03 electrons, and the two across it 1.08 each on average. These counts move charge from anions to cations, so they compare only between sites with like neighbours, and to about 0.03 electron. In our tests an imbalance of under 0.2 electron followed the gradient poorly. In a few test crystals an s electron was worth about +3.6 mm/s of shift, and a p electron −0.4.", "The remaining notes are on the crystal's structure and ground state.", "The magnetic order is undecided, since the lowest states are too close to rank with confidence. DFT often gives a metal weak moments that the real one lacks, so this one's may not be real."]}, "run_times": {"this_property": ["r²SCAN single point with electric field gradients, 2 runs (11 atoms, spin-polarised): 44 s (432 k-points) and 88 s (960 k-points) on 16 vCPUs (AMD EPYC).", "r²SCAN single point (11 atoms, 432 k-points, spin-polarised): 60 s on 16 vCPUs (AMD EPYC).", "Together these used 51 vCPU-minutes."]}}